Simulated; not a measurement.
{"formula": "NiGa2Se4", "space_group": "P-3m1", "property": "surface energy and band edges", "of": {"face": "(0 0 0 1)", "termination": "Se, with Ga at 1.12 Å beneath it as cut"}, "method": {"name": "r²SCAN+rVV10 on a slab, with HSE06 for the band edges that are marked so", "program": "dft", "known_error": "Magnets with a gap are untested, and on ten faces of other crystals ionisation energies were on average 0.8 eV too low in r²SCAN and 0.4 eV off in HSE06, and up to 1.7 and 1.1 too low."}, "notes": ["The slab was started in the crystal's magnetic order, and no other was tried at the face.", "Layers, chains or molecules can stay where the learned potential left them, with forces under the limit, so the outer atoms' moves are unsure.", "The moments are sizes, for each element's outermost atoms, however deep those lie. Each is within a sphere whose radius is about 0.4 of its atom's shortest bond, so a change in that bond at the face changes the value by that alone.", "The cut breaks no bond between nearest neighbours.", "The slab's atoms weren't shaken in DFT, so any distortion that orders the orbitals at the face may have been missed. In our tests with a U on six faces whose ions have a choice of orbitals, shaking lowered two surface energies, by 12 and 23%.", "The slab is bare and stoichiometric. A learned potential (PET-OMat) chose its cut and starting positions, from which r²SCAN+rVV10 relaxed it, with its middle held. A reconstruction may have been missed.", "The remaining notes are on the crystal's structure and ground state.", "Without a U, the gap in r²SCAN+rVV10 of a compound with moments on an open d shell can be several times too narrow.", "r²SCAN+rVV10 can choose the wrong magnetic order, or give one to a crystal that really has none."], "caution": "The crystal's structure or ground state is in some doubt; see the notes after the results.", "values": {"surface_energy_J_per_m2": 0.13, "cleavage_energy_meV_per_A2": 16.7, "ionisation_energy_eV": 4.87, "electron_affinity_eV": 3.95, "ionisation_energy_hse06_eV": 5.25, "electron_affinity_hse06_eV": 3.74, "gap_at_face_eV": 0.92, "tensile_surface_stress_averaged_over_directions_N_per_m": 0.0, "outer_atoms_move_out_from_slab_middle_A": {"Se": 0.0}, "moment_within_spheres_of_topmost_atoms_μB": {"Ni": 1.32}, "their_moment_within_spheres_in_the_crystal_μB": {"Ni": 1.32}}, "structure": {"cell": {"a": 3.787, "c": 12.687}, "sites": [["Ni", "1a", 0, 0, 0], ["Ga", "2d", "1/3", "2/3", 0.2818], ["Se", "2d", "1/3", "2/3", 0.0977], ["Se", "2d", "1/3", "2/3", 0.6296]], "relaxed_in": "r²SCAN+rVV10", "starting_structure": "a calculated one, made by putting other elements into a structure from the Materials Project or the Crystallography Open Database and relaxing it with the learned potential PET-OMat", "slab": {"atoms": 56, "thickness_A": 25.4, "surface_cell": {"a": 6.55, "b": 7.58, "gamma": 90.0}}}, "ground_state": {"method": "r²SCAN+rVV10", "program": "dft", "energy_above_hull_meV_per_atom": 0, "magnetic_order": "antiferromagnetic"}, "notes_on_the_results": {"notes": ["The remaining notes are on the crystal's structure and ground state.", "A non-collinear magnetic order, of which none was calculated, is likely to be lower.", "In its magnetic order, a distortion shifts atoms by up to 0.05 Å, which is averaged out in the structure that is given."]}, "run_times": {"this_property": ["The learned potential PET-OMat, first guess at the structure, which DFT may not use (28 atoms): 16 s on 4 vCPUs (AMD EPYC).", "The learned potential PET-OMat, screening and relaxations of candidate slabs, 2 runs: 3.0 min (at most 96 atoms, 7 faces) and 4.3 min (at most 129 atoms, 3 faces) on 16 vCPUs (AMD EPYC).", "r²SCAN+rVV10 relaxation in a fixed cell, 2 runs (12 k-points, spin-polarised, cell with vacuum, 2 steps): 23 s (28 atoms) and 59 s (56 atoms) on 16 vCPUs (AMD EPYC).", "r²SCAN+rVV10 single point, 4 runs (spin-polarised): from 17 s (28 atoms, 9 k-points, cell with vacuum) to 96 s (56 atoms, 20 k-points, cell with vacuum) on 16 vCPUs (AMD EPYC), summing to 3.0 min.", "r²SCAN+rVV10 single point with band energies, 3 runs (spin-polarised): from 17 s (28 atoms, 18 k-points, bands at 1 k-point) to 2.9 min (56 atoms, 20 k-points, bands at 20 k-points, cell with vacuum) on 16 vCPUs (AMD EPYC), summing to 3.5 min.", "HSE06 single point with band energies (28 atoms, 18 k-points, bands at 6 k-points, spin-polarised): 2.2 min on 32 vCPUs (AMD EPYC).", "HSE06 single point (28 atoms, 9 k-points, spin-polarised, cell with vacuum): 3.8 min on 16 vCPUs (AMD EPYC).", "Together these used 6.3 vCPU-hours."]}}